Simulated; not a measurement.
{"formula": "W3O6(P2O7)", "space_group": "P2_1/m", "property": "lattice thermal conductivity", "of": {"temperature_K": 300}, "method": {"name": "harmonic phonons by finite displacements in r²SCAN+U", "program": "Our DFT code for the forces and phonopy 4.13 for the interpolation, with our own scripts for the force constants and sums", "known_error": "In our tests of r²SCAN, 11 of 136 crystals with a measured structure had an imaginary mode, and in 7 crystals whose lowest mode was at 20i to 73i cm⁻¹, VASP's lay within 9 cm⁻¹ of it."}, "notes": ["Its magnetic state has less symmetry than its space group, as has any distortion that comes with it, which can split modes, and where it makes two kinds of one named point, the softer is listed.", "The electrons are smeared by 0.15 eV, which weakens any anomaly that comes from the Fermi surface.", "r²SCAN can invent an imaginary mode in a magnetic metal: in our test it gave a stable ferromagnet (hcp Co) a large one, in two programs.", "The k-points can move a metal's low modes far: in our tests a denser mesh raised one by half in one metal, and made a large imaginary one real in another.", "The spectrum is that of this magnetic state, and weak moments that the real metal lacks could hide an instability.", "Wavevectors q are in the reciprocal axes of the conventional cell.", "The values leave out spin–orbit coupling.", "The remaining notes are on the crystal's structure and ground state.", "The magnetic orders were compared without spin–orbit coupling, which is strong on W, and can change which is lowest.", "r²SCAN+U can choose the wrong magnetic order, or give one to a crystal that really has none.", "With a U, an order of the d orbitals can distort a crystal far more than it really does."], "caution": "Some of these results are doubtful; see the notes after them.", "structure": {"cell": {"a": 12.047, "b": 5.342, "c": 15.583, "beta": 90.1}, "sites": [["W", "2e", 0.0843, 0.25, 0.3661], ["W", "2e", 0.131, 0.25, 0.6041], ["W", "2e", 0.2013, 0.25, 0.8389], ["W", "2e", 0.585, 0.25, 0.1405], ["W", "2e", 0.6279, 0.25, 0.9009], ["W", "2e", 0.7023, 0.25, 0.6617], ["P", "2e", 0.2024, 0.25, 0.0635], ["P", "2e", 0.4815, 0.25, 0.3521], ["P", "2e", 0.7014, 0.25, 0.4378], ["P", "2e", 0.9836, 0.25, 0.1532], ["O", "2e", 0.0423, 0.25, 0.2391], ["O", "2e", 0.0727, 0.25, 0.0783], ["O", "2e", 0.1264, 0.25, 0.4821], ["O", "2e", 0.1574, 0.25, 0.7264], ["O", "2e", 0.2164, 0.25, 0.9675], ["O", "2e", 0.5431, 0.25, 0.2688], ["O", "2e", 0.5706, 0.25, 0.4283], ["O", "2e", 0.6265, 0.25, 0.0164], ["O", "2e", 0.6613, 0.25, 0.7709], ["O", "2e", 0.7235, 0.25, 0.5328], ["O", "4f", 0.0255, 0.0008, 0.6132], ["O", "4f", 0.082, 0.5132, 0.8622], ["O", "4f", 0.1938, 0.5017, 0.3345], ["O", "4f", 0.2475, 0.0126, 0.1038], ["O", "4f", 0.2548, 0.5129, 0.6038], ["O", "4f", 0.3032, 0.0039, 0.8336], ["O", "4f", 0.4145, 0.0134, 0.3673], ["O", "4f", 0.4733, 0.5037, 0.1159]], "relaxed_in": "r²SCAN+U (U = 3 eV on W)", "starting_structure": "a measured one from the Crystallography Open Database"}, "values": {"conductivity_W_per_m_K": null}, "ground_state": {"method": "r²SCAN+U", "program": "our DFT code", "energy_above_hull_meV_per_atom": 11, "magnetic_order": "ferrimagnetic", "kind_of_order_is_decided_in_this_method": false}, "notes_on_the_results": {"notes": ["No conductivity was calculated, since the Boltzmann equation needs every phonon to be real.", "There are imaginary modes at 2 of the 8 wavevectors that were calculated. The lowest calculated mode is 55i cm⁻¹ at q = (1/2, 0, 0). It has 97% of its kinetic energy on O. O moves furthest. So the crystal, as calculated, would distort at 0 K, unless zero-point motion prevents it. Heat can make such a structure stable, which harmonic phonons can't show.", "Its d or f orbitals are ordered, and how its modes split depends on which of their states the search found.", "The remaining notes are on the crystal's structure and ground state.", "The crystal's relaxation began in space group Pnma with 72 atoms in the primitive cell, and didn't keep that symmetry.", "The magnetic order is undecided, since the lowest states are too close to rank with confidence.", "Against the structure on which the magnetic orders were first compared, the lowest one's relaxation shifts atoms by up to 0.14 Å.", "The ground state's Fermi level lies about 1.5 eV above a gap of about 1.0 eV, with 8 electrons between them for every 72 atoms.", "The crystal comes out as a metal with its U, which suits insulators: a U favours moments, and an order of charges or orbitals that would open a gap can be missed."]}, "run_times": {"this_property": ["Our DFT code, r²SCAN+U single point, 1138 runs (spin-polarised): from 2.2 min (72 atoms, 48 k-points) to 46 min (144 atoms, 48 k-points) on 16 vCPUs, summing to 144 h.", "Our DFT code, r²SCAN+U single point, 320 runs (144 atoms, 48 k-points, spin-polarised): 5.4 to 28 min each on 32 vCPUs, summing to 75 h.", "phonopy, phonon spectrum and thermal properties from given force constants (72 atoms): 6 s on 4 vCPUs (AMD EPYC).", "phonopy, phonon density of states from given force constants (72 atoms): 2 s on 4 vCPUs (AMD EPYC).", "Together these used 4704 vCPU-hours."]}}